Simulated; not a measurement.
{"formula": "KLiCdH4", "space_group": "P6_3", "property": "effective masses", "method": {"name": "r²SCAN without spin–orbit coupling or phonons, as the bare bands' conductivity masses, averaged over each edge's carriers at 300 K", "program": "The DFT code and BoltzTraP2 26.3.1", "known_error": "In our tests against HSE06 with spin–orbit coupling, r²SCAN's mean masses were 8% off for the electrons of 12 semiconductors and 13% off for the holes of nine, which were mostly too light."}, "notes": ["A carrier's mass is the harmonic mean over directions.", "The distance to the next band is the least at one k-point, among the states within 0.1 eV of the edge.", "Coordinates of k are in the reciprocal axes of the conventional cell.", "The remaining notes are on the crystal's structure and ground state.", "The gap in r²SCAN is typically 20 to 30% too narrow, by our tests."], "values": {"electron_mass_mₑ": 1.1, "electron_masses_by_direction_mₑ": {"in the ab plane": 0.9, "along c": 2.2}, "electron_density_of_states_mass_mₑ": 4.9, "effective_density_of_conduction_states_at_300_K_per_cm3": 2.7e+20, "conduction_bottom_at": "near k = (0.32, 0.02, 0)", "distance_to_the_next_conduction_band_eV": 0.42, "hole_mass_mₑ": 2.1, "hole_masses_by_direction_mₑ": {"in the ab plane": 4.0, "along c": 1.1}, "hole_density_of_states_mass_mₑ": 4.5, "effective_density_of_valence_states_at_300_K_per_cm3": 2.4e+20, "valence_top_at": "near k = (0.08, 0.04, 0)", "distance_to_the_next_valence_band_eV": 0.0}, "structure": {"cell": {"a": 5.334, "c": 9.108}, "sites": [["K", "2a", 0, 0, 0], ["Li", "2b", "1/3", "2/3", 0.1961], ["Cd", "2b", "1/3", "2/3", 0.7948], ["H", "2b", "1/3", "2/3", 0.9958], ["H", "6c", 0.0072, 0.6688, 0.7405]], "relaxed_in": "r²SCAN", "starting_structure": "a calculated one, made by putting other elements into a structure from the Materials Project or the Crystallography Open Database and relaxing it with the learned potential PET-OMat"}, "ground_state": {"method": "r²SCAN", "program": "dft", "energy_above_hull_meV_per_atom": 35, "magnetic_order": "none"}, "run_times": {"this_property": ["r²SCAN single point with band energies, 2 runs (14 atoms, 75 k-points): 11 s (bands at 2 k-points) and 14 s (bands at 36 k-points) on 4 vCPUs (Intel Xeon).", "r²SCAN single point with band energies, 5 runs (14 atoms, 75 k-points): from 8 s (bands at 252 k-points) to 14 s (bands at 320 k-points) on 16 vCPUs, summing to 56 s.", "BoltzTraP2, band interpolation and Boltzmann transport (14 atoms, 7 bands, 740 irreducible k-points): 38 s on 4 vCPUs (AMD EPYC).", "Together these used 19 vCPU-minutes."]}}